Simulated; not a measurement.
{"formula": "AgSn5Te6", "space_group": "C2/m", "property": "orbital make-up of the electronic states", "method": {"name": "r²SCAN+rVV10, with Löwdin's projections of the states", "program": "our DFT code", "known_error": "In our tests on 61 crystals, our DFT code and VASP agreed within 0.05 eV on a centre and 1 point on a share nine times in ten, but another choice of orbitals often changes a share by 10 to 60% of itself, and typically moves a centre by 0.1 eV, or by 0.3 for an early metal's d and 0.7 for a metal's p."}, "notes": ["Our DFT code projects the states on free atoms' orbitals, made orthogonal by Löwdin's method, and our own script averages over energy, so counts and shares are approximate.", "A shell's centre is the mean energy of the middle 80% of its filled states, over all its element's atoms, and its marks are the means around their 10% and 90% points. Its count includes its share of the bonds, so a formally empty shell has one too.", "Energies are from the Fermi level, and states are counted down to −12 eV, or −17 for Sn 5s, Sn 5p, Te 5s and Te 5p. A shell may have gaps between its marks, so its centre is a mean and needn't be a level. Weight in a distant band can pull a mark far out, and the centre too.", "Densities of states are of both spins, and are converged to about 5%, except beside narrow peaks and in dips. Those at the Fermi level are averaged over about 0.1 eV, so beside a steep edge they take in its tail.", "The rest of the states lies in shells that aren't named, such as most elements' outer s, or in no orbital, as between the atoms. Most metals' empty p shells aren't projected on, so their neighbours' counts and shares take in part of that weight.", "These states are calculated without spin–orbit coupling, which would split Sn 5p and Te 5p."], "values": {"filled_shells": {"Ag 4d": {"electrons_per_atom": 9.9, "centre_eV": -4.12, "lower_mark_eV": -4.6, "upper_mark_eV": -2.9}, "Sn 5s": {"electrons_per_atom": 1.8, "centre_eV": -6.29, "lower_mark_eV": -9.6, "upper_mark_eV": -1.0}, "Sn 5p": {"electrons_per_atom": 2.0, "centre_eV": null, "lower_mark_eV": null, "upper_mark_eV": -1.1}, "Te 5s": {"electrons_per_atom": 1.8, "centre_eV": -11.36, "lower_mark_eV": -12.3, "upper_mark_eV": -7.2}, "Te 5p": {"electrons_per_atom": 4.3, "centre_eV": -2.89, "lower_mark_eV": -6.2, "upper_mark_eV": -0.8}}, "states_at_the_fermi_level_per_eV_per_atom": 0.42, "mean_states_per_eV_per_atom_in_ranges_from_the_fermi_level": {"−1.5 to 0 eV": 0.49, "−0.3 to 0 eV": 0.49, "0 to 0.3 eV": 0.26, "0 to 1.5 eV": 0.26}, "shares_at_the_fermi_level_percent": {"Te 5p": 56, "Sn 5s": 22, "Sn 5p": 14, "Ag 4d": 3, "Te 5s": 2, "the rest": 4}, "states_at_the_fermi_level_per_eV_per_atom_of_its_element": {"Ag 4d": 0.13, "Sn 5s": 0.22, "Sn 5p": 0.14, "Te 5s": 0.013, "Te 5p": 0.47}}, "structure": {"cell": {"a": 7.622, "b": 13.204, "c": 7.609, "beta": 109.27}, "sites": [["Ag", "2a", 0, 0, 0], ["Sn", "2d", 0, 0.5, 0.5], ["Sn", "4g", 0, 0.3367, 0], ["Sn", "4h", 0, 0.1717, 0.5], ["Te", "4i", 0.2421, 0, 0.7558], ["Te", "8j", 0.2447, 0.1636, 0.2452]], "relaxed_in": "r²SCAN+rVV10", "starting_structure": "a calculated one from the Alexandria database"}, "ground_state": {"method": "r²SCAN+rVV10", "program": "our DFT code", "energy_above_hull_meV_per_atom": 13, "magnetic_order": "none"}, "notes_on_the_results": {"notes": ["Part of Sn 5p lies far down, among the s bands, which pull its lower mark down to −11.0 eV, and can pull its centre too, which comes out at −3.91 eV, so neither is given as a value.", "Within 1.5 eV of the Fermi level the density of states, per eV and atom and averaged over about 0.1 eV, is highest (0.67) at +1.20 eV. Unaveraged, it is under 0.002, as in a gap or a very light band, from about +0.53 to +0.83 eV."]}, "run_times": {"this_property": ["Our DFT code, r²SCAN+rVV10 single point with density of states (12 atoms, 180 k-points, 1,089-point k-mesh for the density of states): 56 s on 16 vCPUs (AMD EPYC)."]}}